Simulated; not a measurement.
{"series": "F in place of O, in a stack of amorphous HfO₂ between Pt(111) electrodes, by its depth", "what_changes": "its depth", "about": "These values are gathered from the members' own records, and the series may have further members that aren't given here. A pair of members is compared in the methods that have both. The methods disagree on it if two put it in opposite orders, each by more than any stated margin, and it's otherwise too close to tell if one is within that margin. Signs are counted likewise. A percentage is null where the mean size is within the margin. Agreement between methods doesn't show that they're right.", "quantities": [{"quantity": "the formation energy at the electrode's Fermi level, with atoms from their elements, in eV", "methods_and_checks": ["Plane-wave PAW DFT, with waves that fade out about a cutoff of 510 eV and end at 561, a shifted 2×2×1 k-mesh and 0.2 eV of Gaussian smearing, extrapolated to none. The meta-GGA r²SCAN relaxed all the atoms, and so did the screened hybrid HSE06 for a defect that was put over 3.5 Å into the oxide. The other values, with the meta-GGA LAK's and the GGA PBEsol's, are single points on r²SCAN's structures. Each functional's last run had a search for lower electronic states, and a free spin unless a note says otherwise. A hybrid gives the oxide the widest gap of these, and is the least suited to the metal. Against 10 measured barriers for electrons, in stacks with stoichiometric interfaces, HSE06 was 1.34 eV off on average (42% of their size), mostly too low. That failed our check, as it did no better between like cases than predicting no change. Against 8 measured barriers for electrons, in stacks with oxidised interfaces, HSE06 was 0.80 eV off on average (25% of their size), mostly too low. That failed our check, as it did no better between like cases than predicting no change. A defect's shift of the barrier had the measured sign in 9 of 9 cases in HSE06, as a median over sites, though 7 of those medians were under 0.1 eV. No formation energy or size of a shift was checked. The members also differ in their sites' own bonding. The cell is neutral, so any charge on the defect comes from the electrodes, whose Fermi level sets it. Every value is for this cell's 9.9 × 10¹³ defects per cm², with no correction to a lone defect. Inside the oxide that density favours smaller charges, lowers a positive defect's levels and raises a negative one's. No value has vibrations or temperature. "], "members": [{"member": "2.7 Å from the electrode's outer plane at interface 1, where O115 had two Hf and one Pt", "note": "With a free spin HSE06 makes a false magnet of this electrode (0.46 μB on its average atom), so its values here have no spin. With a free spin LAK makes a false magnet of this electrode (0.43 μB on its average atom), so its values here have no spin.", "HSE06": -0.87, "LAK": -1.1, "r²SCAN": -0.9, "PBEsol": -0.7}, {"member": "9.0 Å from the electrode's outer plane at interface 1, in the amorphous HfO₂, where O173 had four Hf", "note": "Its charge state is +1 in HSE06, LAK and r²SCAN. In HSE06 and r²SCAN the bonding also changed over 5 Å from the defect (5 bonds), which is particular to this model, and the bands' shifts include that dipole. Atoms there moved by up to 1.0 Å, so in another cell the energy could differ by half an eV or more. With a free spin HSE06 makes a false magnet of this electrode (0.46 μB on its average atom), so its values here have no spin. With a free spin LAK makes a false magnet of this electrode (0.43 μB on its average atom), so its values here have no spin.", "HSE06": -1.02, "LAK": -1.09, "r²SCAN": -0.99}], "agreement": {"margin": 0.05, "all methods": {"on_each_member's_sign": {"agree": 2, "disagree": 0}, "on_each_pair's_order": {"agree": 0, "disagree": 0, "too_close_to_tell": 1}}, "LAK against HSE06": {"on_each_member's_sign": {"agree": 2, "disagree": 0}, "on_each_pair's_order": {"agree": 0, "disagree": 0, "too_close_to_tell": 1}, "mean_difference": -0.15, "mean_absolute_difference_as_percent_of_the_mean_size": 15.9, "mean_absolute_difference_in_changes_between_members_as_percent_of_their_mean_size": 106.7}, "r²SCAN against HSE06": {"on_each_member's_sign": {"agree": 2, "disagree": 0}, "on_each_pair's_order": {"agree": 1, "disagree": 0}, "mean_difference": 0.0, "mean_absolute_difference_as_percent_of_the_mean_size": 3.2, "mean_absolute_difference_in_changes_between_members_as_percent_of_their_mean_size": 40.0}}}]}